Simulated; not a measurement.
{"formula": "Fr2KScF6", "space_group": "Fm-3m", "property": "refractive index and optical absorption", "method": {"name": "r²SCAN with spin–orbit coupling, by independent particles, with the shift that would give HSE06's gap without the coupling, and without excitons, local fields or phonons", "program": "dft", "known_error": "In our tests it missed 15 measured gaps of compounds of Tl, Pb or Bi by 0.4 eV on average, mostly too low, and eight refractive indices were 4% too high."}, "notes": ["Each transition is smeared by 0.1 eV, which limits how well an onset is placed.", "The onsets rest on HSE06's gap, which is too narrow in such halides, and leave out excitons, which lower a real edge and so take back part of that error. In our tests on five, that gap lay from 1.5 eV under the measured edge of absorption to 0.3 above it.", "The remaining notes are on the crystal's structure and ground state.", "Nearly all the compounds of Fr from which the hull is built are copies of like elements' compounds, so a missing competing phase is likelier than usual.", "The gap of a halide in r²SCAN is typically 25 to 35% too narrow, by our tests.", "With spin–orbit coupling a gap in r²SCAN is usually too narrow, so it needn't be nearer the real one than the gap without."], "structure": {"cell": {"a": 9.265}, "sites": [["Fr", "8c", 0.25, 0.25, 0.25], ["K", "4a", 0, 0, 0], ["Sc", "4b", 0.5, 0.5, 0.5], ["F", "24e", 0.2813, 0, 0]], "relaxed_in": "r²SCAN", "starting_structure": "a guess, made by putting other elements into another crystal's structure, with its cell estimated from like compounds, by learned potentials and a fit to DFT's volumes"}, "values": {"refractive_index_at_long_wavelengths": 1.54, "electronic_permittivity": 2.38, "refractive_index_at_589_nm": 1.55, "abbe_number": 78, "onset_of_direct_absorption_at_1_per_μm_eV": 8.51, "onset_above_band_gap_eV": 0.05, "onset_of_direct_absorption_at_10_per_μm_eV": 8.9, "direct_absorption_at_589_nm_per_μm": 0, "efficiency_of_an_ideal_solar_cell_0.5_μm_thick_by_direct_absorption_percent": 0.0}, "ground_state": {"method": "r²SCAN", "program": "dft", "energy_above_hull_meV_per_atom": 0, "magnetic_order": "none"}, "notes_on_the_results": {"notes": ["Every transition is moved up by 1.17 eV, which without the coupling would make the least direct gap 8.69 eV, as in HSE06. The coupling narrows r²SCAN's least direct gap by 0.19 eV, to 7.33 eV, which the shift makes 8.51 eV. It narrows r²SCAN's band gap by 0.17 eV, and the same change turns the 8.62 eV in HSE06 into 8.45 eV.", "Up to 16 eV, the mean ε₂, smoothed by 0.1 eV, has peaks of 2.9 at 9.5 eV, 4.0 at 11.5 eV and 2.4 at 14.5 eV.", "Without the coupling, by the same functional and shift, absorption would reach 1 per μm at 8.73 eV, which is 0.11 eV above its band gap of 8.62 eV; the index at 589 nm would be 1.55; the Abbe number would be 80.9; a film's efficiency would be 0.0%.", "HSE06's own gap with the coupling is 8.29 eV, where this spectrum takes 8.45."]}, "run_times": {"this_property": ["r²SCAN single point (10 atoms, 4×4×4 k-mesh): 3 s on 4 vCPUs (AMD EPYC).", "HSE06 single point with band energies (10 atoms, 3×3×3 k-mesh, bands at 4 k-points): 15 s on 16 vCPUs (Intel Xeon).", "r²SCAN+SOC single point with band energies (10 atoms, 4×4×4 k-mesh, with a search for the band edges over many further k-points): 34 s on 16 vCPUs (Intel Xeon).", "r²SCAN+SOC single point with independent-particle optics (10 atoms, 5×5×5 k-mesh, 30×30×30 k-mesh for the optics, 106 empty bands): 39 min on 32 vCPUs (Intel Xeon).", "r²SCAN single point with independent-particle optics (10 atoms, 5×5×5 k-mesh, 30×30×30 k-mesh for the optics, 53 empty bands): 2.6 min on 16 vCPUs (Intel Xeon).", "r²SCAN single point with independent-particle optics (10 atoms, 5×5×5 k-mesh, 53 empty bands, k·p interpolation between the k-points): 34 s on 4 vCPUs (AMD EPYC).", "Together these used 22 vCPU-hours."]}}